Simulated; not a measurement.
{"formula": "SrMnCr2O8", "space_group": "P-3m1", "property": "relaxed structure and formation energy", "method": {"name": "r²SCAN+U (U = 1.7 eV on Mn and 1 eV on Cr)", "program": "dft", "known_error": "On oxides and halides with a U in our tests, it missed measured formation enthalpies by 0.03 eV per atom and volumes by 1% on average. Its competing phases and elements may have used one too. Put on one zero, their energies agreed within 0.13 meV per atom in nine of ten, but about one magnetic run in fifty ended in another state."}, "notes": ["A learned potential took the relaxation's first steps, and DFT finished it. No distortion of lower symmetry was looked for, except any that an order of spins or orbitals brings, so the crystal may be unstable against one.", "The hull is built from a list of measured and predicted phases of these elements, in the same method. Most of those were relaxed by a learned potential and then loosely by DFT, which in a few left the potential's cell as it was.", "The energies of the metals with a U, and of O₂, F₂ and Cl₂, each have a shift that is fitted to measured formation enthalpies.", "A label such as O1 counts that element's sites, in the structure's order.", "The formation energy is relative to fcc Sr (ferromagnetic in r²SCAN, unlike the real metal; the moments lower that metal by about 8 meV per Sr atom), Mn's fitted energy, Cr's fitted energy and O₂'s fitted energy.", "Our list of phases has no other structure of this formula, so none was compared.", "In our tests on oxides of divalent Mn or Ni, the gap in r²SCAN with a U was mostly too narrow, by up to 1.8 eV.", "r²SCAN+U can choose the wrong magnetic order, or give one to a crystal that really has none."], "caution": "Some of these results are doubtful; see the notes after them.", "structure": {"cell": {"a": 5.464, "c": 6.912}, "sites": [["Sr", "1a", 0, 0, 0], ["Mn", "1b", 0, 0, 0.5], ["Cr", "2d", "1/3", "2/3", 0.2259], ["O", "2d", "1/3", "2/3", 0.992], ["O", "6i", 0.1677, 0.8323, 0.3005]], "relaxed_in": "r²SCAN+U (U = 1.7 eV on Mn and 1 eV on Cr)", "before_relaxation": {"source": "a calculated one from the Alexandria database", "space_group": "P-3m1", "cell": {"a": 5.551, "c": 7.019}, "sites": [["Sr", "1a", 0, 0, 0], ["Mn", "1b", 0, 0, 0.5], ["Cr", "2d", "1/3", "2/3", 0.2259], ["O", "2d", "1/3", "2/3", 0.9922], ["O", "6i", 0.1674, 0.8326, 0.2993]]}}, "values": {"formation_energy_eV_per_atom": -2.153, "energy_above_hull_meV_per_atom": 65, "band_gap_eV": 1.74, "gap_is_direct": true, "least_direct_gap_eV": 1.74, "density_g_per_cm3": 3.48, "volume_Å3_per_atom": 14.89, "magnetic_order": "ferromagnetic", "kind_of_order_is_decided_in_this_method": false, "net_moment_μB_per_formula_unit": 5.0, "dimensions_of_bonding": 3, "is_polar": false, "nearest_neighbours_Å": {"Cr–O": 1.62, "Mn–O": 2.1, "Sr–O": 2.61}, "neighbours": {"Sr": "12 O (6 at 2.61 and 6 at 3.16 Å)", "Mn": "6 O at 2.10 Å [MnO₆ octahedron, angles 82 to 98°]", "Cr": "4 O (1 at 1.62 and 3 at 1.65 Å) [CrO₄ tetrahedron]", "O1": "1 Cr at 1.62 Å and 3 Sr at 3.16 Å", "O2": "1 Cr at 1.65 Å, 1 Mn at 2.10 Å (Cr–O–Mn 157°) and 1 Sr at 2.61 Å"}, "shortest_distances_of_other_pairs_Å": {"Sr–Mn": 3.46, "Sr–Cr": 3.52, "Mn–Cr": 3.68}, "lowest_mixture_of_other_formulas": [{"formula": "SrCrO4", "space_group": "P2_1/c", "share_of_atoms": 0.5, "formation_energy_eV_per_atom": -2.479, "structure_is_from": "the Materials Project"}, {"formula": "CrO2", "space_group": "P4_2/mnm", "share_of_atoms": 0.25, "formation_energy_eV_per_atom": -2.077, "structure_is_from": "the Materials Project"}, {"formula": "MnO2", "space_group": "P4_2/mnm", "share_of_atoms": 0.25, "formation_energy_eV_per_atom": -1.836, "structure_is_from": "the Materials Project"}], "energy_above_that_mixture_meV_per_atom": 65}, "notes_on_the_results": {"notes": ["Through its 12 O, Sr shares faces with 2 Mn, and edges with 6 Sr and 6 Cr. Through its 6 O, Mn shares faces with 2 Sr, and corners with 6 Cr. Through its 4 O, Cr shares edges with 3 Sr, and corners with 3 Mn.", "The magnetic order is undecided, since the lowest states are too close to rank with confidence.", "The gap depends on the order: in r²SCAN+U and on the same k-points, another state, with opposed spins and no net moment, has a gap that is 0.08 eV wider.", "Occupations of the d shells' natural orbitals, out of 1 for each spin, with U = 1 eV on Cr and 1.7 eV on Mn: Mn, majority 0.99 × 3, 0.94 × 2 and minority 0.10 × 2, 0.04, 0.03 × 2; Cr, majority 0.47 × 2, 0.46, 0.44 × 2 and minority 0.42 × 3, 0.40 × 2.", "The band gap is direct, at L. Both edges of the gap belong to the majority spin. The valence bands are as high at Γ, to within 0.01 eV."]}, "run_times": {"relaxation_and_ground_state": ["The learned potential PET-OMat, first guess at the structure, which DFT may not use (12 atoms): 8 s on 4 vCPUs (Intel Xeon).", "r²SCAN+U single point, 5 runs (spin-polarised): from 9 s (12 atoms, 72 k-points, light settings) to 24 s (12 atoms, 288 k-points) on 4 vCPUs (AMD EPYC), summing to 75 s.", "r²SCAN+U single point, 4 runs (spin-polarised): from 8 s (24 atoms, 36 k-points, light settings) to 28 s (48 atoms, 48 k-points, light settings) on 16 vCPUs (AMD EPYC), summing to 57 s.", "r²SCAN+U relaxation (12 atoms, 72 k-points, spin-polarised, 5 steps): 10 s on 16 vCPUs (AMD EPYC).", "r²SCAN+U single point with band energies, 2 runs (12 atoms, 288 k-points, spin-polarised): 9 s (bands at 14 k-points) and 11 s (bands at 38 k-points) on 16 vCPUs (AMD EPYC).", "Together these used 29 vCPU-minutes."]}}